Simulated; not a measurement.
{"formula": "Al4B6O15", "space_group": "R3", "property": "effective masses", "method": {"name": "r²SCAN without spin–orbit coupling or phonons, as the bare bands' conductivity masses, averaged over each edge's carriers at 300 K", "program": "The DFT code and BoltzTraP2 26.3.1"}, "notes": ["A carrier's mass is the harmonic mean over directions.", "The distance to the next band is the least at one k-point, among the states within 0.1 eV of the edge.", "Coordinates of k are in the reciprocal axes of the conventional cell.", "The remaining notes are on the crystal's structure and ground state.", "The gap in r²SCAN is typically 20 to 30% too narrow, by our tests."], "caution": "Some of these results are doubtful; see the notes after them.", "structure": {"cell": {"a": 11.439, "c": 6.48}, "sites": [["Al", "3a", 0, 0, 0], ["Al", "9b", 0.0242, 0.7674, 0.0578], ["B", "9b", 0.185, 0.0421, 0.3135], ["B", "9b", 0.1968, 0.1355, 0.6579], ["O", "9b", 0.0578, 0.155, 0.1804], ["O", "9b", 0.0702, 0.6844, 0.2594], ["O", "9b", 0.1549, 0.1176, 0.8593], ["O", "9b", 0.1622, 0.0274, 0.5254], ["O", "9b", 0.1748, 0.798, 0.8999]], "relaxed_in": "r²SCAN", "starting_structure": "a calculated one from the Materials Project"}, "values": {"electron_mass_mₑ": 0.62, "electron_masses_by_direction_mₑ": {"in the ab plane": 0.59, "along c": 0.7}, "electron_density_of_states_mass_mₑ": 0.61, "effective_density_of_conduction_states_at_300_K_per_cm3": 1.2e+19, "conduction_bottom_at": "Γ", "distance_to_the_next_conduction_band_eV": 0.83, "hole_mass_mₑ": 4.9, "hole_masses_by_direction_mₑ": {"in the ab plane": 9.9, "along c": 2.4}, "hole_density_of_states_mass_mₑ": 7.8, "effective_density_of_valence_states_at_300_K_per_cm3": 5.4e+20, "valence_top_at": "near zone-boundary point k = (1, 0, 0)", "distance_to_the_next_valence_band_eV": 0.31}, "ground_state": {"method": "r²SCAN", "program": "dft", "energy_above_hull_meV_per_atom": 0, "magnetic_order": "none"}, "notes_on_the_results": {"on_the_method": {"known_error": "We have no test on bands as narrow as its holes', whose masses depend strongly on the functional, and whose real carriers often hop as small polarons, while in our tests the electrons' masses of 12 semiconductors were 8% off HSE06's."}}, "run_times": {"this_property": ["r²SCAN single point with band energies, 5 runs (25 atoms, 54 k-points): from 7 s (bands at 44 k-points) to 41 s (bands at 283 k-points) on 16 vCPUs, summing to 1.8 min.", "BoltzTraP2, band interpolation and Boltzmann transport (25 atoms, 5 bands, 378 irreducible k-points): 5 s on 4 vCPUs (Intel Xeon).", "Together these used 29 vCPU-minutes."]}}